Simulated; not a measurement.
{"formula": "Ca3Mn2O7", "space_group": "I4/mmm", "property": "electric field gradients and quadrupole couplings", "method": {"name": "r²SCAN+U (U = 1.7 eV on Mn)", "program": "dft", "known_error": "In our tests on 74 crystals, none a known magnet or with a U, 83 quadrupole couplings lay typically 10% from the measured ones, but small ones can be far off, and in four salts with nearly degenerate d orbitals Fe's Mössbauer splittings were mostly 1.6 to 3 times too large."}, "notes": ["The gradients are for atoms at rest. Vzz is the tensor's principal value of largest size. A coupling is the size of eQVzz/h, for the isotope's tabulated quadrupole moment Q (Stone, IAEA, INDC(NDS)-0833, 2021). A site's number counts its element's sites in the structure's order.", "The gradients are those of the magnetic state, whose order, uneven filling of the orbitals or slight distortion can give a site a gradient or an asymmetry that the structure's symmetry forbids. Where it makes a site's atoms differ, the largest is given. An NQR line leaves out the hyperfine field of that order, which would split it.", "The remaining notes are on the crystal's structure and ground state.", "A real form can lie above another if it is made at high pressure or temperature. DFT can also misrank two forms, as r²SCAN puts rutile above anatase, and hcp Co above bcc.", "In our tests on oxides, the gap in r²SCAN with a U missed measured ones by 0.5 eV on average, and was about as often too wide as too narrow.", "r²SCAN+U can choose the wrong magnetic order, or give one to a crystal that really has none."], "caution": "The crystal's structure or ground state is in some doubt; see the notes after the results.", "values": {"sites": {"Ca1": {"Vzz_1e21_V_per_m2": 0.7, "asymmetry": 0.0, "isotope": "43Ca", "quadrupole_coupling_size_MHz": 0.687, "highest_NQR_line_MHz": 0.147}, "Ca2": {"Vzz_1e21_V_per_m2": -2.45, "asymmetry": 0.0, "isotope": "43Ca", "quadrupole_coupling_size_MHz": 2.41, "highest_NQR_line_MHz": 0.517}, "Mn": {"Vzz_1e21_V_per_m2": -1.36, "asymmetry": 0.01, "Vzz_axis": "along c (towards a neighbouring O)", "isotope": "55Mn", "quadrupole_coupling_size_MHz": 10.9, "highest_NQR_line_MHz": 3.26}, "O1": {"Vzz_1e21_V_per_m2": 10.3, "asymmetry": 0.0, "isotope": "17O", "quadrupole_coupling_size_MHz": 6.38, "highest_NQR_line_MHz": 1.91}, "O2": {"Vzz_1e21_V_per_m2": 7.08, "asymmetry": 0.0, "isotope": "17O", "quadrupole_coupling_size_MHz": 4.38, "highest_NQR_line_MHz": 1.31}, "O3": {"Vzz_1e21_V_per_m2": 10.7, "asymmetry": 0.05, "isotope": "17O", "quadrupole_coupling_size_MHz": 6.65, "highest_NQR_line_MHz": 1.99}}}, "structure": {"cell": {"a": 3.713, "c": 19.227}, "sites": [["Ca", "2a", 0, 0, 0], ["Ca", "4e", 0, 0, 0.1844], ["Mn", "4e", 0, 0, 0.4007], ["O", "2b", 0, 0, 0.5], ["O", "4e", 0, 0, 0.3028], ["O", "8g", 0, 0.5, 0.098]], "relaxed_in": "r²SCAN+U (U = 1.7 eV on Mn)", "starting_structure": "a calculated one from the Materials Project"}, "ground_state": {"method": "r²SCAN+U", "program": "dft", "energy_above_hull_meV_per_atom": 24, "magnetic_order": "antiferromagnetic"}, "notes_on_the_results": {"notes": ["By Löwdin's projections, Mn's d orbitals hold 5.00 electrons, and dxy + dx²−y² − (dxz + dyz)/2 − dz² is −0.07, with z along the axis of Vzz. These counts move charge from anions to cations, so they compare only between sites with like neighbours, and to about 0.03 electron. A positive imbalance makes Vzz more positive, but uneven p orbitals, which aren't counted, often outweigh it.", "The remaining notes are on the crystal's structure and ground state.", "Another structure of this formula, a measured one (COD 2012432) in space group Cmc2_1, lies 18 meV per atom below the crystal."]}, "run_times": {"this_property": ["r²SCAN+U single point with electric field gradients (24 atoms, 189 k-points, spin-polarised): 16 s on 16 vCPUs (AMD EPYC).", "r²SCAN+U single point (24 atoms, 189 k-points, spin-polarised): 21 s on 16 vCPUs (AMD EPYC).", "Together these used 9.9 vCPU-minutes."]}}